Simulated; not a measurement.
{"formula": "BaLaRhO4", "space_group": "I4mm", "property": "phonon spectrum", "method": {"name": "harmonic phonons by finite displacements in r²SCAN", "program": "Our DFT code for the forces and phonopy 4.13 for the interpolation, with our own scripts for the force constants and sums", "known_error": "In our tests of r²SCAN, 11 of 136 crystals with a measured structure had an imaginary mode, and in 7 crystals whose lowest mode was at 20i to 73i cm⁻¹, VASP's lay within 9 cm⁻¹ of it."}, "notes": ["The force constants are from frozen waves at 4 distinct wavevectors, on a superlattice that is at least 8 Å across. The softest waves were calculated again with more k-points.", "The electrons are smeared by 0.15 eV, which weakens any anomaly that comes from the Fermi surface.", "The zone's boundary is listed only where a wave doubles the cell.", "In a metal an imaginary mode can depend on the functional: in our test on a compound without moments, one of about 70i cm⁻¹ in r²SCAN was a real 75 in PBEsol.", "The k-points can move a metal's low modes far: in our tests a denser mesh raised one by half in one metal, and made a large imaginary one real in another.", "A negative frequency is an imaginary one.", "Wavevectors q are in the reciprocal axes of the conventional cell."], "caution": "Some of these results are doubtful; see the notes after them.", "values": {"has_imaginary_modes": true, "most_imaginary_frequency_cm-1": -15, "most_imaginary_at": "q = (1/2, 1/2, 0)", "highest_frequency_cm-1": 696, "optical_frequencies_at_gamma_cm-1": [73, 73, 109, 109, 164, 204, 228, 228, 257, 257, 293, 293, 356, 393, 434, 516, 582, 582], "frequencies_at_zone_boundary_cm-1": {"q = (1/2, 1/2, 0)": [-15, 27, 60, 114, 115, 119, 151, 178, 215, 223, 226, 247, 281, 283, 333, 393, 398, 438, 514, 681, 696], "q = (1/2, 0, 1/2)": [55, 83, 99, 112, 128, 128, 156, 170, 202, 221, 243, 243, 274, 315, 336, 369, 402, 472, 516, 589, 688], "q = (0, 0, 1)": [60, 60, 64, 64, 101, 101, 135, 148, 185, 206, 206, 261, 261, 304, 304, 355, 389, 504, 550, 582, 582]}, "dispersion_cm-1": {"(ζ, 0, 0)": {"ζ = 0": [0, 0, 0, 73, 73, 109, 109, 164, 204, 228, 228, 257, 257, 293, 293, 356, 393, 434, 516, 582, 582], "ζ = 1/4*": [46, 63, 80, 101, 111, 115, 152, 171, 212, 223, 233, 244, 262, 303, 313, 371, 391, 439, 515, 586, 635], "ζ = 1/2*": [56, 83, 90, 121, 127, 135, 152, 170, 201, 222, 242, 242, 275, 315, 339, 369, 402, 461, 524, 589, 688], "ζ = 3/4*": [60, 75, 78, 112, 113, 144, 148, 166, 206, 213, 220, 245, 268, 311, 316, 373, 390, 484, 539, 586, 635], "ζ = 1": [60, 60, 64, 64, 101, 101, 135, 148, 185, 206, 206, 261, 261, 304, 304, 355, 389, 504, 550, 582, 582]}, "(ζ, ζ, 0)": {"ζ = 0": [0, 0, 0, 73, 73, 109, 109, 164, 204, 228, 228, 257, 257, 293, 293, 356, 393, 434, 516, 582, 582], "ζ = 1/8*": [44, 56, 75, 86, 88, 128, 138, 164, 203, 231, 233, 242, 267, 293, 303, 366, 391, 434, 515, 597, 600], "ζ = 1/4*": [67, 73, 93, 103, 108, 154, 176, 183, 201, 214, 229, 231, 291, 295, 315, 382, 389, 436, 514, 632, 641], "ζ = 3/8*": [22, 58, 105, 109, 117, 126, 154, 178, 219, 222, 222, 241, 288, 294, 324, 391, 394, 438, 514, 667, 680], "ζ = 5/12*": [-17, 40, 97, 110, 115, 119, 152, 178, 217, 223, 223, 245, 286, 288, 329, 392, 396, 438, 514, 675, 689], "ζ = 1/2": [-15, 27, 60, 114, 115, 119, 151, 178, 215, 223, 226, 247, 281, 283, 333, 393, 398, 438, 514, 681, 696]}, "(0, 0, ζ)": {"ζ = 0": [0, 0, 0, 73, 73, 109, 109, 164, 204, 228, 228, 257, 257, 293, 293, 356, 393, 434, 516, 582, 582], "ζ = 1/4*": [18, 18, 39, 73, 73, 108, 108, 166, 202, 224, 224, 258, 258, 295, 295, 356, 400, 433, 525, 582, 582], "ζ = 1/2*": [36, 36, 71, 71, 77, 106, 106, 166, 197, 216, 216, 260, 260, 299, 299, 355, 400, 454, 540, 582, 582], "ζ = 3/4*": [51, 51, 69, 69, 103, 103, 111, 161, 189, 209, 209, 261, 261, 303, 303, 355, 392, 488, 549, 582, 582], "ζ = 1": [60, 60, 64, 64, 101, 101, 135, 148, 185, 206, 206, 261, 261, 304, 304, 355, 389, 504, 550, 582, 582]}}, "density_of_states": {"bin_width_cm-1": 40, "percent_of_modes": [1, 7, 13, 11, 8, 13, 5, 10, 2, 9, 1, 4, 3, 2, 2, 2, 3, 2], "percent_imaginary": 0.7}, "mean_frequency_cm-1": null, "zero_point_energy_meV_per_atom": null, "vibrational_entropy_J_per_K_mol_atoms": null, "isochoric_heat_capacity_J_per_K_mol_atoms": null}, "structure": {"cell": {"a": 4.007, "c": 12.703}, "sites": [["Ba", "2a", 0, 0, 0], ["La", "2a", 0, 0, 0.2814], ["Rh", "2a", 0, 0, 0.6379], ["O", "2a", 0, 0, 0.4686], ["O", "2a", 0, 0, 0.8004], ["O", "4b", 0, 0.5, 0.16]], "relaxed_in": "r²SCAN", "starting_structure": "a calculated one from the Alexandria database"}, "ground_state": {"method": "r²SCAN", "program": "our DFT code", "energy_above_hull_meV_per_atom": 26, "magnetic_order": "none"}, "notes_on_the_results": {"notes": ["There are imaginary modes at 1 of the 4 wavevectors that were calculated. The lowest calculated mode is 15i cm⁻¹ at q = (1/2, 1/2, 0). It has 54% of its kinetic energy on La and 44% on O, and moves the atoms mostly perpendicular to c. O moves furthest. So the crystal, as calculated, would probably distort at 0 K, unless zero-point motion prevents it. Heat can make such a structure stable, which harmonic phonons can't show. The interpolation between the waves goes down to 38i cm⁻¹, which may be its own error.", "The sums over the modes don't count as values, since they need every mode to be real. With every imaginary mode, which is 0.7% of all, taken as a real one of the same size, the sums over the zone give a mean frequency of 272 cm⁻¹, a zero-point energy of 50.6 meV per atom, and at 298 K an entropy of 26.0 and a heat capacity of 21.0 J/(K·mol of atoms). The lowest gap in the spectrum runs from 339 to 355 cm⁻¹.", "It's calculated as a metal, without LO–TO splitting, so if the real crystal has a gap, the top of each band of modes may be too low.", "The dispersion's lines are in the reciprocal axes of the conventional cell, and run from Γ up to the wave that doubles the primitive cell. A point with * is interpolated, which is least sure for the lowest branches, and can make a real mode imaginary. On a superlattice under 10 Å across, a low mode with * can be off by half or more, as one was in our test of HfVGe. A mode with * that lies below the lowest calculated one may be the interpolation's own error. Here the interpolation may well make the lowest modes too soft.", "The remaining notes are on the crystal's structure and ground state.", "The ground state's bands, in r²SCAN, touch or overlap only slightly, and that functional can close a real gap."]}, "run_times": {"this_property": ["Our DFT code, r²SCAN single point, 2 runs (7 atoms): 17 s (1,024 k-points) and 29 s (2,304 k-points) on 4 vCPUs (AMD EPYC).", "Our DFT code, r²SCAN single point, 46 runs: from 18 s (7 atoms, 1,024 k-points) to 2.2 min (14 atoms, 1,152 k-points) on 16 vCPUs, summing to 33 min.", "phonopy, phonon spectrum and thermal properties from given force constants (7 atoms): 2 s on 4 vCPUs (AMD EPYC).", "phonopy, phonon density of states from given force constants (7 atoms): 2 s on 4 vCPUs (AMD EPYC).", "phonopy, phonon dispersion from given force constants (7 atoms): 2 s on 4 vCPUs (AMD EPYC).", "Together these used 8.9 vCPU-hours."]}}